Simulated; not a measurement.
{"formula": "C10H24AlN3", "space_group": "P-1", "property": "band gap under pressure", "method": {"name": "r²SCAN+rVV10, from cells of slightly less and more volume with the shape and atoms relaxed, at 0 K", "program": "dft", "known_error": "In our tests of r²SCAN on nine mostly stiff crystals without moments, the gap's dE/d ln V was on average 1.0 eV from the measured one and its dE/dP 7 meV per GPa, though a soft crystal's error per GPa can be many times that."}, "notes": ["Its molecules, chains or layers are only weakly bound to one another, so the modulus, and any slope per GPa, is rough.", "The remaining notes are on the crystal's structure and ground state.", "In a crystal of molecules, the gap in r²SCAN+rVV10 was typically 35 to 45% narrower than by G₀W₀ in our tests."], "structure": {"cell": {"a": 8.062, "b": 8.855, "c": 9.568, "alpha": 101.24, "beta": 106.2, "gamma": 109.11}, "sites": [["N", "2i", 0.0099, 0.3597, 0.2856], ["N", "2i", 0.0769, 0.863, 0.6008], ["N", "2i", 0.2591, 0.3325, 0.4736], ["H", "2i", 0.0173, 0.6741, 0.9478], ["H", "2i", 0.0559, 0.5363, 0.169], ["H", "2i", 0.0612, 0.6366, 0.4568], ["H", "2i", 0.0706, 0.1467, 0.8616], ["H", "2i", 0.1029, 0.8108, 0.3853], ["H", "2i", 0.1018, 0.9014, 0.8301], ["H", "2i", 0.1435, 0.0788, 0.3723], ["H", "2i", 0.1826, 0.6087, 0.8929], ["H", "2i", 0.1751, 0.3357, 0.8305], ["H", "2i", 0.2157, 0.2802, 0.2427], ["H", "2i", 0.2107, 0.5138, 0.6265], ["H", "2i", 0.2625, 0.8232, 0.7804], ["H", "2i", 0.2857, 0.8075, 0.5372], ["H", "2i", 0.2493, 0.8939, 0.1944], ["H", "2i", 0.2986, 0.4983, 0.3467], ["H", "2i", 0.3614, 0.359, 0.0922], ["H", "2i", 0.3832, 0.4429, 0.7122], ["H", "2i", 0.3875, 0.1716, 0.026], ["H", "2i", 0.4108, 0.9204, 0.1006], ["H", "2i", 0.4325, 0.5815, 0.6053], ["H", "2i", 0.4211, 0.7154, 0.2557], ["H", "2i", 0.4595, 0.076, 0.2697], ["H", "2i", 0.5012, 0.3519, 0.9814], ["H", "2i", 0.5091, 0.1217, 0.5777], ["Al", "2i", 0.2321, 0.1121, 0.6603], ["C", "2i", 0.036, 0.595, 0.854], ["C", "2i", 0.1165, 0.8119, 0.7412], ["C", "2i", 0.1341, 0.7727, 0.4879], ["C", "2i", 0.1333, 0.1678, 0.4644], ["C", "2i", 0.198, 0.2238, 0.8462], ["C", "2i", 0.2041, 0.3709, 0.3333], ["C", "2i", 0.3215, 0.4741, 0.6108], ["C", "2i", 0.3703, 0.2794, 0.9941], ["C", "2i", 0.4005, 0.9396, 0.2139], ["C", "2i", 0.4985, 0.1474, 0.6912]], "relaxed_in": "r²SCAN+rVV10", "starting_structure": "a measured one from the Crystallography Open Database"}, "values": {"gap_slope_with_pressure_meV_per_GPa": 207, "gap_slope_with_log_volume_eV": -2.35, "least_direct_gap_slope_with_log_volume_eV": -2.35, "hydrostatic_bulk_modulus_GPa": 11.4}, "ground_state": {"method": "r²SCAN+rVV10", "program": "dft", "energy_above_hull_meV_per_atom": 193, "band_gap_eV": 4.55, "magnetic_order": "none"}, "notes_on_the_results": {"notes": ["With 2% less and more volume (steps of 0.02 in ln V), and the shape and atoms relaxed, the pressure changes by +0.25 and −0.20 GPa, which is a bulk modulus of 11.4 GPa. Each 1% of volume changes a by 0.51%, b by 0.27% and c by 0.37%, and the angles too.", "The r²SCAN+rVV10 gap changes by +48 meV when squeezed and by −46 meV when stretched, so dE/d ln V is −2.35 eV and dE/dP is 207.2 meV per GPa.", "The gap stays direct, so the least direct gap has nearly the same slope.", "The remaining notes are on the crystal's structure and ground state.", "Its volume ends 5% smaller than in the measured structure from which it began. The calculation leaves out thermal and zero-point expansion."]}, "run_times": {"this_property": ["r²SCAN+rVV10 relaxation in a fixed cell, 11 runs (76 atoms, 80 k-points): from 48 s (4 steps) to 2.7 min (8 steps) on 16 vCPUs (Intel Xeon), summing to 20 min.", "r²SCAN+rVV10 single point with band energies, 3 runs (76 atoms, 18 k-points, bands at 64 k-points): 24 to 36 s each on 16 vCPUs (Intel Xeon), summing to 86 s.", "Together these used 5.7 vCPU-hours."]}}